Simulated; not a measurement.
{"material": "amorphous Zr₆₉W₁₉B₇P₅", "nominal_atomic_percent": {"B": 7.0, "P": 5.0, "W": 19.0, "Zr": 69.0}, "how_its_cells_were_made": "The learned potential PET-MAD-S 1.6 cooled 6 melts of about 100 atoms (starting temperature 4400 to 4500 K) at 120 K/ps, with its pressure corrected to DFT's, to 45% of their starting temperature, and then to 300 K in a few ps. VASP, in r²SCAN at one k-point, without spin, then relaxed each glass's atoms and volume at 0 K. So fast a quench leaves more disorder than a real glass has, and the composition may really crystallise or unmix.", "cell": "Number 5 of 6. One cell's values scatter about the glass's.", "atoms_in_the_cell": {"B": 7, "P": 5, "W": 19, "Zr": 69}, "structure": {"method": "A learned potential's quench, relaxed in r²SCAN by VASP.", "cubic_cell_side_angstrom": 12.645, "positions_angstrom": {"B": [[1.43, 12.38, 9.2], [1.28, 8.36, 9.52], [9.65, 0.04, 10.54], [1.25, 4.87, 3.89], [10.9, 5.86, 8.85], [8.87, 4.09, 10.13], [12.59, 12.53, 1.25]], "P": [[5.02, 6.98, 1.28], [11.85, 1.88, 6.11], [8.7, 9.69, 0.88], [9.48, 5.88, 1.99], [11.73, 3.54, 0.1]], "W": [[6.85, 4.38, 10.76], [5.26, 12.37, 7.74], [6.77, 4.4, 5.89], [3.46, 11.72, 0.65], [8.64, 2.0, 10.6], [3.05, 11.8, 5.31], [12.07, 3.68, 4.2], [0.51, 10.44, 0.36], [3.63, 1.31, 6.59], [10.54, 12.35, 5.44], [4.49, 10.93, 3.21], [7.8, 2.28, 0.52], [0.8, 8.13, 11.81], [5.1, 11.71, 11.26], [1.95, 5.64, 5.94], [0.67, 2.11, 1.43], [2.36, 3.77, 2.39], [0.43, 10.52, 9.65], [2.67, 6.67, 10.57]], "Zr": [[7.69, 7.22, 5.57], [12.6, 6.85, 4.73], [7.88, 8.99, 7.94], [8.79, 4.57, 7.76], [7.52, 12.0, 9.49], [6.37, 2.39, 7.94], [5.45, 9.51, 9.35], [10.14, 3.11, 2.3], [3.1, 6.3, 3.18], [10.78, 10.76, 11.52], [10.76, 11.0, 2.17], [9.83, 5.3, 4.57], [3.31, 7.58, 8.08], [10.49, 10.84, 8.21], [4.46, 3.69, 4.56], [3.02, 8.95, 1.4], [5.58, 4.27, 0.8], [0.23, 8.48, 2.21], [3.52, 4.21, 7.5], [5.4, 6.97, 11.26], [3.5, 0.89, 9.62], [0.8, 5.87, 8.76], [1.66, 2.62, 5.22], [1.1, 2.33, 8.27], [5.58, 8.36, 3.44], [1.33, 3.42, 11.43], [9.3, 9.79, 5.46], [11.32, 8.24, 9.72], [8.12, 9.24, 10.95], [8.79, 0.54, 3.12], [5.85, 0.49, 4.84], [5.98, 1.68, 11.1], [9.73, 8.14, 3.15], [6.09, 6.0, 8.37], [11.71, 4.45, 6.91], [5.45, 10.03, 6.02], [2.62, 8.98, 4.84], [10.34, 7.33, 6.99], [9.31, 2.46, 5.39], [8.02, 12.31, 6.55], [11.15, 3.62, 10.0], [7.43, 10.67, 3.12], [2.7, 5.81, 0.34], [7.03, 2.84, 3.27], [5.83, 9.85, 0.49], [6.99, 5.64, 3.22], [12.06, 0.88, 3.55], [10.0, 1.35, 8.07], [4.16, 4.16, 10.37], [10.54, 7.83, 0.17], [0.5, 12.32, 6.89], [2.92, 9.77, 11.03], [3.38, 1.12, 3.19], [11.92, 0.53, 9.85], [1.53, 11.41, 2.77], [10.77, 1.06, 0.07], [3.5, 2.03, 0.29], [0.4, 8.76, 7.28], [12.26, 10.2, 4.85], [9.22, 4.48, 12.49], [8.1, 12.17, 12.54], [4.76, 6.68, 5.73], [5.9, 0.42, 1.64], [8.8, 6.49, 10.15], [12.05, 5.84, 11.39], [1.32, 0.11, 11.82], [7.61, 7.24, 0.67], [2.91, 10.75, 7.96], [12.25, 5.42, 1.87]]}}, "density": {"method": "The volume that VASP's r²SCAN gave after the learned potential's quench.", "known_error": "Against 31 measured amorphous metals it was 3% high on average, and its root-mean-square error in a change was 9%.", "g_per_cm3": 8.23}, "resistivity": {"method": "Calculated by the Kubo–Greenwood formula, in r²SCAN without spin, by our plane-wave PAW DFT code, at 500 eV on a shifted 3×3×3 mesh. The formula's delta function is broadened to a half-width of 0.1 eV at 1/e of its height. The conductivity is averaged over the axes. The structure is VASP's relaxed one, with no thermal motion, so the temperature enters only by the Fermi function. Spin–orbit coupling, localisation beyond the cell, and a real sample's impurities, voids and surfaces are left out.", "known_error": "It narrowly missed our bar on 93 measured amorphous metals with under 40% of Mn, Fe and Co. It was about 10% low on average, and the root-mean-square error of the logarithm was 26% (32% among films), against 53% for one constant. By a split made afterwards, the 71 that are based on transition metals give 21% against 28%, with 83% of clearly different pairs in the right order, where our bar is 85%. All ten that measure over 300 µΩ cm came out at 0.4 to 0.7 of that. Only one of the 93 held nitrogen, and none was a boride or phosphide of an early transition metal.", "at_300_k_microohm_cm": 164.0, "at_other_broadenings_microohm_cm": {"0.05 eV": 160.0, "0.2 eV": 160.0, "0.4 eV": 151.0}, "notes_on_the_results": {"cautions": ["Among the checked alloys that were calculated at 100 to 200 µΩ cm, one constant did as well as this method (22%), so a small difference from another such alloy may not be real."]}}, "density_of_states": {"method": "Our sums over the same levels, in r²SCAN without spin, by our plane-wave PAW DFT code, each broadened by exp(−x²/s²) with s = 0.15 eV, and counting both spins.", "known_error": "It wasn't checked against measurements. A measured Sommerfeld coefficient is larger than the bare one, by the electrons' coupling to vibrations and spins.", "at_the_fermi_level_per_ev_and_atom": 0.92}, "run_times": ["r²SCAN ground state and Kubo–Greenwood sums in our DFT code (100 atoms): 315 s on 16 vCPUs (AMD EPYC)."]}